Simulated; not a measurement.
{"step": "SiClCH3* → CH3* + SiCl*", "face": "CsCl-type RuSi(110)", "about": "Part of a network of reactions for the thermal atomic layer deposition of RuSi on itself. The slab was cut from the crystal at rev-vdW-DF2's lattice (a = 2.931 Å), and is 6.3 Å thick, with its lowest 50% of atoms held and Ru and Si outermost. In rev-vdW-DF2 it had the lowest surface energy of 8 endings of 5 low-index faces that aren't polar, each in its smallest cell, at chemical potentials midway between those of the film's equilibria with its two neighbouring solids. In rev-vdW-DF2's tests of this slab with Cl, CO and an adatom, a finer k-mesh than the energies' moved an energy of adsorption by up to 0.03 eV (1.5%), a wider cell (where the site was the same) by 0.02 eV (1.1%), and more held layers by 0.04 eV (2.2%), where the percentages are of those energies' mean size. The film is taken to be this form of the crystal, though it may grow in another, or be amorphous.", "method": "Plane-wave PAW DFT in our DFT code. rev-vdW-DF2 made the structures and vibrations, from starts that learned potentials proposed, and r²SCAN+rVV10, optB88-vdW and RPBE are single points on those structures. optB88-vdW is close kin to rev-vdW-DF2, so their agreement shows little, and RPBE has no dispersion, so it binds large fragments too weakly. A star marks what is adsorbed. Each fragment is alone in its cell on a clean face, where a film that grows is crowded and rough. Energies are electronic, with no zero-point energy unless they say so. The slab is Ru32Si32, with its lowest 32 atoms held, in a cell of 0.97 nm² by 22.5 Å, with a dipole correction. Its k-mesh is 2×2 shifted for structures and 3×3 for energies, which are extrapolated from a Gaussian smearing of 0.2 eV. Each energy had a search for lower electronic states. rev-vdW-DF2's also tested for a magnet, and the other methods have spin only where it found one. Wavenumbers are with the slab held still, so by the reduced mass the stretch of a bond to one of its atoms is too low, by up to about half where that atom is much the lighter. Reactants and products are each at their lowest found, and apart, from runs that aren't among those timed here. Atoms count as bonded within 1.22 times the sum of their covalent radii plus 0.1 Å, and hollows of different stacking aren't told apart.", "search": "The learned potential PET-MAD began 18 scans and 40 guesses with the bonds half made, and refined the lowest, which it also tried at 24 other places. Another learned potential climbed from 32 copies of the lowest tops. DFT tried 3 of the lowest paths, and a lower one may exist. Moves between sites and conformers are taken to be faster than the step. One calculator jumped between all these structures, which is the likely cause of any warning on its trajectory's energy.", "known_errors": ["Against 15 barriers of small molecules on Ru, Rh, Ir and NiAl, derived from measurements (three are those of functionals that match molecular beams, one of them RPBE), the mean absolute error was 0.41 eV (46% of the mean size) in rev-vdW-DF2, 0.50 (55%) in r²SCAN+rVV10, 0.35 (39%) in optB88-vdW and 0.16 (18%) in RPBE. On average rev-vdW-DF2 put the 7 from the gas 0.56 eV (77%) too low, the 5 splittings on the surface 0.29 eV (31%) too low and the 3 recombinations 0.28 eV (22%) too high. In rev-vdW-DF2, 29 differences between them of over 0.2 eV (0.87 on average) were 58% off, and 86% had the right sign. So rev-vdW-DF2 missed our pass mark (0.2 eV and 25%, with differences under 50% off and 85% right in sign). RPBE met it. Trends between faces are barely tested. No measured case had a halogen, a precursor or a large ligand, or was on Mo or a silicide.", "A random 162 steps were searched again on PET-MAD alone, about three times as hard and from another seed. In rev-vdW-DF2 its top was over 0.1 eV lower (about 14% of a typical barrier) in 24, and that much higher in 11. Only 10 of the lower ones were converged saddles that lead to the products, and those were at most 0.5 eV lower.", "As a test of the program alone, VASP made r²SCAN+rVV10 single points on the same structures for 1099 steps of smaller fragments without spin. Its barriers differed from our DFT code's by a mean 0.004 eV (0.6% of their mean size), and by at most 0.03."], "outcome": "The top is a saddle that was converged on DFT's forces, with a negative curvature along its mode. DFT relaxations from its two sides gave the structures before and after it. Those could stop at 0.05 eV/Å, so either may be a shelf and no true minimum.", "top_above_the_reactants_eV": {"rev-vdW-DF2": 1.19, "r²SCAN+rVV10": 1.23, "optB88-vdW": 1.18, "RPBE": 1.19, "range": "0.05 eV, 4% of their mean size (0.05 eV without RPBE)"}, "reaction_energy_eV": {"rev-vdW-DF2": 0.74, "r²SCAN+rVV10": 0.77, "optB88-vdW": 0.8, "RPBE": 0.79, "range": "0.06 eV, 8% of their mean size (0.06 eV without RPBE)", "signs": "agree"}, "rates": {"about": "By transition-state theory, at kT/h over the highest in free energy of the top and the two sides, with no tunnelling, diffusion or count of equivalent paths. Where two fragments meet, a constant is per site, and is to be multiplied by both coverages. The adsorbate's atoms vibrate harmonically on a rigid slab, with imaginary modes and those under 50 cm⁻¹ raised to that, which understates the entropy of what is loosely bound.", "°C": [200, 300, 400], "forward": {"rev-vdW-DF2_zero_point_change_to_the_top_eV": -0.04, "rev-vdW-DF2_prefactor_over_the_top_at_300_°C_per_s": "3.1e+12", "log10_rate_constant_per_s": {"rev-vdW-DF2": [0.2, 2.4, 3.9], "r²SCAN+rVV10": [-0.2, 2.0, 3.6], "optB88-vdW": [0.3, 2.5, 4.0], "RPBE": [0.2, 2.3, 3.9], "range": [0.5, 0.5, 0.4], "range_without_RPBE": [0.5, 0.5, 0.4]}}, "backward": {"rev-vdW-DF2_zero_point_change_to_the_top_eV": -0.02, "rev-vdW-DF2_prefactor_over_the_top_at_300_°C_per_s": "9.3e+11", "log10_rate_constant_per_s": {"rev-vdW-DF2": [7.5, 8.3, 8.8], "r²SCAN+rVV10": [7.3, 8.1, 8.7], "optB88-vdW": [8.2, 8.9, 9.3], "RPBE": [7.9, 8.6, 9.1], "range": [0.9, 0.8, 0.6], "range_without_RPBE": [0.9, 0.8, 0.6]}}}, "in_rev-vdW-DF2": {"apart": {"SiClCH3*": "Si to 2 Ru and 1 Si", "CH3*": "C to 1 Ru", "SiCl*": "Si to 2 Ru and 2 Si"}, "along_the_path": {"before": {"eV_against_the_top_on_the_structures_mesh": -1.23, "parting_C1–Si5_Å": 1.88, "bonded": "Si to 2 Ru and 2 Si"}, "top": {"eV_against_the_top_on_the_structures_mesh": 0.0, "parting_C1–Si5_Å": 2.26, "bonded": "C to 1 Si; Si to 2 Ru and 2 Si"}, "after": {"eV_against_the_top_on_the_structures_mesh": -0.32, "parting_C1–Si5_Å": 3.18, "bonded": "C to 1 Si; Si to 2 Ru and 2 Si"}}, "at_the_top": {"bonds_to_the_slab_Å": {"C1–Si(s)": [2.13], "Si5–Ru(s)": [2.35, 2.35], "Si5–Si(s)": [2.47, 2.92]}, "own_bonds_Å": {"C1–H2": 1.11, "C1–H3": 1.1, "C1–H4": 1.1, "C1–Si5": 2.26, "Si5–Cl6": 2.09}, "bader_charge_e": -0.05, "bader_charges_e": {"C1": -0.72, "H2": 0.06, "H3": 0.05, "H4": 0.05, "Si5": 1.25, "Cl6": -0.73}, "work_function_eV": {"clean": 5.14, "with_it": 4.84}, "d_band_centre_of_the_bonded_atoms_when_clean_eV": -1.33, "largest_move_of_a_slab_atom_Å": 0.52, "wavenumbers_cm-1": "187i 51 85 96 129 185 244 269 356 541 628 694 1212 1356 1383 2887 2965 3032", "structure_Å": "C1 0.00 0.00 2.63; H2 0.55 -0.44 3.49; H3 0.05 1.09 2.79; H4 -1.03 -0.36 2.76; Si5 1.71 -1.21 1.79; Cl6 2.60 -1.83 3.58; Si(s) -0.01 0.01 0.50; Si(s) 3.54 -2.51 -0.08; Ru(s) 0.93 -2.43 -0.06; Ru(s) 2.60 -0.07 -0.07"}}, "run_times": ["a search for a fragment's poses with the learned potential PET-MAD (70 atoms): 544 s on 16 vCPUs (AMD EPYC).", "a search for a step's saddles with the learned potential PET-MAD (70 atoms): 1,000 s on 16 vCPUs (AMD EPYC).", "rev-vdW-DF2 search for a saddle and its ends in our DFT code, with the learned potential PET-MAD choosing the steps, 2 runs (70 atoms): 370 to 476 s each on 16 vCPUs (AMD EPYC).", "rev-vdW-DF2 relaxation of a slab in our DFT code (64 atoms): 22 s on 16 vCPUs (AMD EPYC).", "rev-vdW-DF2 single point on a slab in our DFT code, with a search for lower electronic states, 3 runs (64 to 70 atoms): 13 to 216 s each on 16 vCPUs (AMD EPYC).", "r²SCAN+rVV10 single point on a slab in our DFT code, with a search for lower electronic states, 2 runs (64 to 70 atoms): 57 to 102 s each on 16 vCPUs (AMD EPYC).", "optB88-vdW single point on a slab in our DFT code, with a search for lower electronic states, 2 runs (64 to 70 atoms): 25 to 48 s each on 16 vCPUs (AMD EPYC).", "RPBE single point on a slab in our DFT code, with a search for lower electronic states, 2 runs (64 to 70 atoms): 15 to 34 s each on 16 vCPUs (AMD EPYC).", "searches for saddles and their ends with a learned potential, and not DFT (70 atoms): 16 s on one shared H100.", "rev-vdW-DF2 force constants of an adsorbate by finite differences in our DFT code (70 atoms): 448 s on 16 vCPUs (AMD EPYC)."]}